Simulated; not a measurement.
{"formula": "Cs3K(TeO3)2", "space_group": "P-3m1", "property": "band gap", "method": {"name": "HSE06, without phonons or spin–orbit coupling, but for the values that name the coupling", "program": "dft", "known_error": "In our tests on crystals other than halides to which it gave 4 to 6 eV, HSE06 missed 14 measured band gaps by 0.4 eV on average, nearly always too narrow, and 28 edges of absorption by as much, either way."}, "notes": ["HSE06's band edges were sought on its k-mesh, at points where the ground state's bands lie at or near their edges, and where its own levels pointed to a narrower gap. So a place that symmetry doesn't fix is usually taken from those bands, and is only rough.", "The change that spin–orbit coupling makes to the gap is from HSE06 made self-consistent with it.", "Coordinates of k are in the reciprocal axes of the conventional cell."], "structure": {"cell": {"a": 6.52, "c": 7.823}, "sites": [["Cs", "1a", 0, 0, 0], ["Cs", "2d", "1/3", "2/3", 0.3565], ["K", "1b", 0, 0, 0.5], ["Te", "2d", "1/3", "2/3", 0.8233], ["O", "6i", 0.1869, 0.8131, 0.7155]], "relaxed_in": "r²SCAN+rVV10", "starting_structure": "a calculated one, made by putting other elements into a structure from the Materials Project or the Crystallography Open Database and relaxing it with the learned potential PET-OMat"}, "values": {"band_gap_eV": 4.64, "gap_type": "indirect", "valence_top_at": "near k = (0, 0, 0.39)", "conduction_bottom_at": "K", "least_direct_gap_eV": 4.75, "least_direct_gap_at": "A", "band_gap_with_spin_orbit_eV": 4.64, "least_direct_gap_with_spin_orbit_eV": 4.7}, "ground_state": {"method": "r²SCAN+rVV10", "program": "dft", "energy_above_hull_meV_per_atom": 0, "band_gap_eV": 3.76, "band_gap_with_spin_orbit_eV": 3.76, "magnetic_order": "none"}, "notes_on_the_results": {"notes": ["The remaining notes are on the crystal's structure and ground state.", "The crystal's relaxation began in space group C2/m with 12 atoms in the primitive cell, and ended within 0.03 Å of the higher symmetry of space group P-3m1."]}, "run_times": {"this_property": ["HSE06 single point with band energies, 2 runs (12 atoms, 18 k-points): 10 s (bands at 1 k-point) and 22 s (bands at 8 k-points) on 16 vCPUs (AMD EPYC).", "HSE06+SOC single point with band energies (12 atoms, 18 k-points, bands at 1 k-point): 51 s on 16 vCPUs (AMD EPYC).", "Together these used 22 vCPU-minutes."]}}